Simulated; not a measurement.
{"formula": "RbLiSiAs2", "space_group": "C2/m", "property": "relaxed structure and formation energy", "method": {"name": "r²SCAN+rVV10", "program": "dft"}, "notes": ["A learned potential took the relaxation's first steps, and DFT finished it. No distortion of lower symmetry was looked for, except any that an order of spins or orbitals brings, so the crystal may be unstable against one.", "The hull is built from a list of measured and predicted phases of these elements, in the same method. Most of those were relaxed by a learned potential and then loosely by DFT, which in a few left the potential's cell as it was.", "A label such as As1 counts that element's sites, in the structure's order.", "Our list of phases has no other structure of this formula, so none was compared."], "caution": "Some of these results are doubtful; see the notes after them.", "values": {"formation_energy_eV_per_atom": -0.547, "energy_above_hull_meV_per_atom": 16, "cohesive_energy_eV_per_atom": 3.22, "band_gap_eV": 0.23, "gap_is_direct": false, "least_direct_gap_eV": 0.37, "density_g_per_cm3": 3.75, "volume_Å3_per_atom": 23.97, "magnetic_order": "none", "dimensions_of_bonding": 3, "is_polar": false, "nearest_neighbours_Å": {"Si–As": 2.34, "Li–As": 2.46, "Rb–As": 3.46}, "neighbours": {"Rb": "7 As (2 at 3.46, 3 at 3.56 and 2 at 3.75 Å) and 2 Li at 3.76 Å", "Li": "4 As (2 at 2.46, 1 at 2.58 and 1 at 2.59 Å) and 2 Si at 2.86 Å [LiAs₄ tetrahedron, angles 105 to 124°]", "Si": "4 As (1 at 2.34, 1 at 2.38 and 2 at 2.45 Å) and 2 Li at 2.86 Å [SiAs₄ tetrahedron, angles 97 to 115°]", "As1": "2 Si at 2.34 and 2.38 Å, 3 Li (2 at 2.46 and 1 at 2.59 Å) and 2 Rb at 3.46 Å", "As2": "2 Si at 2.45 Å, 1 Li at 2.58 Å and 5 Rb (3 at 3.56 and 2 at 3.75 Å)"}, "shortest_distances_of_other_pairs_Å": {"Li–Li": 2.99, "Si–Si": 3.14, "Rb–Rb": 3.91}, "lowest_mixture_of_other_formulas": [{"formula": "Rb2SiAs2", "space_group": "Ibam", "share_of_atoms": 0.385, "formation_energy_eV_per_atom": -0.584, "structure_is_from": "the Materials Project"}, {"formula": "Li5SiAs3", "space_group": "P2_1/c", "share_of_atoms": 0.36, "formation_energy_eV_per_atom": -0.684, "structure_is_by_analogy": true}, {"formula": "RbSi3As3", "space_group": "Pbam", "share_of_atoms": 0.194, "formation_energy_eV_per_atom": -0.329, "structure_is_by_analogy": true}, {"formula": "Rb3As7", "space_group": "P2_1/c", "share_of_atoms": 0.061, "formation_energy_eV_per_atom": -0.455, "structure_is_from": "the Materials Project"}], "energy_above_that_mixture_meV_per_atom": 16}, "structure": {"cell": {"a": 13.378, "b": 3.913, "c": 10.514, "beta": 119.43}, "sites": [["Rb", "4i", 0.1745, 0, 0.1352], ["Li", "4i", 0.346, 0, 0.5733], ["Si", "4i", 0.0241, 0, 0.6619], ["As", "4i", 0.1494, 0, 0.5658], ["As", "4i", 0.4591, 0, 0.1892]], "relaxed_in": "r²SCAN+rVV10", "before_relaxation": {"source": "a calculated one from the Alexandria database", "space_group": "C2/m", "cell": {"a": 13.556, "b": 3.983, "c": 10.689, "beta": 118.97}, "sites": [["Rb", "4i", 0.1769, 0, 0.1372], ["Li", "4i", 0.3465, 0, 0.5734], ["Si", "4i", 0.023, 0, 0.6607], ["As", "4i", 0.1489, 0, 0.5648], ["As", "4i", 0.461, 0, 0.192]]}}, "notes_on_the_results": {"notes": ["With a gap as narrow as this crystal's, r²SCAN+rVV10 can put the wrong valley lowest, as it does in Ge.", "Through its 4 As, Li shares edges with 2 Li and 2 Si, and corners with 2 Li (Li–As–Li 105°) and 4 Si. Through its 4 As, Si shares edges with 2 Li and 1 Si, and corners with 4 Li and 2 Si (Si–As–Si 106°). That count leaves out Rb.", "The formation energy is relative to bcc Rb, bcc Li, diamond Si and grey As.", "No moments survive from a start with parallel spins.", "The band gap is indirect, from the zone-boundary point k = (1, 0, −0.5) to Γ. The least direct gap lies at the zone-boundary point k = (1, 0, 0). Here k is in the reciprocal axes of the conventional cell.", "In r²SCAN+rVV10, a gap as narrow as this crystal's is often half the real one, or less."], "on_the_method": {"known_error": "On compounds with a large volume per atom in our tests, it missed measured formation enthalpies by 0.06 eV per atom and volumes by 1.7% on average. Its competing phases and elements may have used any of our builds. Put on one zero, their energies agreed within 0.13 meV per atom in nine of ten, but about one magnetic run in fifty ended in another state."}}, "run_times": {"relaxation_and_ground_state": ["The learned potential PET-MAD, first guess at the structure, which DFT may not use (10 atoms): 12 s on 4 vCPUs (Intel Xeon).", "r²SCAN+rVV10 single point, 3 runs (10 atoms): from 6 s (54 k-points, light settings) to 16 s (36 k-points, spin-polarised) on 4 vCPUs (Intel Xeon), summing to 33 s.", "r²SCAN+rVV10 single point (10 atoms, 180 k-points): 10 s on 16 vCPUs (Intel Xeon).", "r²SCAN+rVV10 relaxation (10 atoms, 108 k-points, 6 steps): 10 s on 16 vCPUs (Intel Xeon).", "r²SCAN+rVV10 single point with band energies, 2 runs (10 atoms, 108 k-points): 4 s (bands at 28 k-points) and 9 s (bands at 158 k-points) on 16 vCPUs (Intel Xeon).", "r²SCAN+rVV10 single point with band energies, 2 runs (10 atoms, 108 k-points): 11 s (bands at 10 k-points) and 11 s (bands at 6 k-points) on 4 vCPUs (Intel Xeon).", "Together these used 13 vCPU-minutes."]}}